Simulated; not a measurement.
{"formula": "AgScSe2", "space_group": "P-3m1", "property": "point defect", "of": {"defect": "Ag vacancy"}, "method": {"name": "r²SCAN supercell at one k-point, searched from several starting structures in PBEsol, corrected for its size, and set against HSE06's band edges", "program": "VASP 6.6.1, with our DFT code for the band edges and the permittivity, and pydefect 0.10.1 for the correction"}, "notes": ["Charges from +1 to −1 were calculated, in a supercell of 48 atoms whose images lie 10.2 Å apart. There, at one mean-value k-point, away from Γ, VASP relaxed five defect structures with PBEsol, and then, with r²SCAN, the best at each charge that the defect held. A relaxation stops, often at its first step in the second functional, once it is predicted to gain under 4 meV more in the first or 8 meV in the second, and that gain is counted. One that runs out of steps may have up to 50 meV left. The size correction (after Kumagai and Oba) uses a static permittivity of 16 to 27 by axis.", "The remaining notes are on the crystal's structure and ground state.", "r²SCAN puts Cu's and Ag's filled d levels too high, so such a compound's gap is typically 0.6 to 1.1 eV too narrow, and can close."], "values": {"host_band_gap_eV": 1.52, "stable_charges": [0, -1], "transition_levels": [{"charges": "0/-1", "above_valence_band_eV": 0.01, "below_conduction_band_eV": 1.51, "kind": "shallow acceptor"}], "formation_energy_with_fermi_level_at_valence_band_top_eV": {"0": 0.37, "-1": 0.38}, "formation_energy_with_fermi_level_in_mid_gap_eV": -0.38, "growth_for_these_energies": {"favours_the_defect": "most", "chemical_potentials_from_elements_at_0_K_eV": {"Ag": -0.18}, "in_equilibrium_with": ["solid Sc₂Se₃ from the Materials Project", "solid AgSe₂ (structure by analogy)"]}, "opposite_growth": {"chemical_potentials_from_elements_at_0_K_eV": {"Ag": 0.0}, "in_equilibrium_with": ["elemental Ag"], "adds_to_formation_energy_eV": 0.18}}, "structure": {"cell": {"a": 3.896, "c": 6.627}, "sites": [["Ag", "1a", 0, 0, 0], ["Sc", "1b", 0, 0, 0.5], ["Se", "2d", "1/3", "2/3", 0.2683]], "relaxed_in": "r²SCAN", "starting_structure": "a calculated one from the Materials Project"}, "ground_state": {"method": "r²SCAN", "program": "our DFT code", "energy_above_hull_meV_per_atom": 0, "magnetic_order": "none"}, "notes_on_the_results": {"notes": ["Aligned by the mean electrostatic potential, HSE06's valence-band top lies 0.27 eV below r²SCAN's, and its conduction-band bottom 0.26 eV above r²SCAN's, whose gap is 0.98 eV with the supercell's settings. Unless it is said below, a deep level stays put while those edges move, so its depth changes by that edge's shift.", "The level (0/−1) is shallow: no deeper state of its hole was found by a search that began in PBEsol, and a hydrogen-like model with a calculated band mass of 0.41 free-electron masses binds it by roughly 0.011 eV.", "At a charge of −1, its 6 nearest Se (at first 2.87 Å away) move by under 0.05 Å on average, and its 2 nearest Sc (at first 3.31 Å away) move by under 0.05 Å on average.", "With the Fermi level less than 1.14 eV below the conduction-band bottom its energy is below zero, so it would form until it had pushed the Fermi level back."], "on_the_method": {"known_error": "This sort of defect wasn't checked systematically, but donors' levels deeper than 0.1 eV were 0.4 eV from measured ones on average, and anion vacancies' 0.6 eV; formation energies were 0.5 eV off for Schottky and Frenkel pairs, nearly all in halides, and a like calculation of neutral oxygen vacancies was 0.8 eV off."}}, "run_times": {"this_property": ["Our DFT code, r²SCAN single point (4 atoms, 144 k-points): 5 s on 4 vCPUs (AMD EPYC).", "Our DFT code, HSE06 single point with band energies (4 atoms, 196 k-points, bands at 3 k-points): 34 s on 16 vCPUs (AMD EPYC).", "Our DFT code, r²SCAN single point with band energies (4 atoms, 243 k-points, bands at 4 k-points): 5 s on 4 vCPUs (AMD EPYC).", "Our DFT code, r²SCAN DFPT Γ-point phonons, permittivity and Born charges with their ground state (4 atoms, 196 k-points, 405-point k-mesh for the density and further k-points of its own for the field's response): 72 s on 4 vCPUs (AMD EPYC).", "pydefect, finite-size charge corrections, 4 runs: 2 s each on 4 vCPUs (AMD EPYC), summing to 8 s.", "Its runs, timed or not, include those on the perfect crystal, and any on an element, but not those behind its hull of competing phases."]}}